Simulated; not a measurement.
{"formula": "OsSbSe", "space_group": "P2_1/c", "property": "spin–orbit splittings at the band edges", "method": {"name": "r²SCAN with spin–orbit coupling", "program": "dft", "known_error": "In our tests on 11 semiconductors with no atom heavier than tellurium, r²SCAN's split-off energies were typically 5% under the measured ones (in Carrier and Wei, arXiv:cond-mat/0403409), while its gaps are usually too narrow, and its spin splittings have had only one test against measurement (Sakano et al., arXiv:1205.3005)."}, "notes": ["The bands, and so the gap, were made self-consistent with spin–orbit coupling, with no atom moved.", "The crystal has an inversion, which with time reversal keeps every level twofold, so no band's spins are split.", "Coordinates of k are in the reciprocal axes of the conventional cell.", "The remaining notes are on the crystal's structure and ground state.", "The gap in r²SCAN is typically 20 to 30% too narrow, by our tests.", "With spin–orbit coupling a gap in r²SCAN is usually too narrow, so it needn't be nearer the real one than the gap without."], "values": {"r²SCAN_gap_without_the_coupling_eV": 1.24, "r²SCAN_gap_with_the_coupling_eV": 1.12, "valence_top_at": "zone-boundary point k = (0, 0.5, 0.5)", "conduction_bottom_at": "Γ", "valence_spin_splitting_meV": 0, "valence_spin_splitting_coefficient_α_eV_Å": 0, "conduction_spin_splitting_meV": 0, "conduction_spin_splitting_coefficient_α_eV_Å": 0}, "structure": {"cell": {"a": 6.414, "b": 6.338, "c": 6.454, "beta": 112.8}, "sites": [["Os", "4e", 0.2131, 0.0053, 0.2001], ["Sb", "4e", 0.3553, 0.635, 0.121], ["Se", "4e", 0.1502, 0.1331, 0.8175]], "relaxed_in": "r²SCAN", "starting_structure": "a calculated one from the Materials Project"}, "ground_state": {"method": "r²SCAN", "program": "dft", "energy_above_hull_meV_per_atom": 0, "magnetic_order": "none"}, "notes_on_the_results": {"notes": ["Without the coupling, neither edge is a threefold level that lies clear of the other bands, so no split-off energy is given."]}, "run_times": {"this_property": ["r²SCAN+SOC single point with band energies (12 atoms, 40 k-points, with a search for the band edges over many further k-points): 19 s on 16 vCPUs (AMD EPYC)."]}}